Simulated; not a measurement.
{"formula": "Mn2Fe(CN)6", "space_group": "P-31m", "property": "surface energy and band edges", "of": {"face": "(1 0 -1 1)", "termination": "half a plane of N, with C at 1.08 Å, half a plane of N at 1.54 Å and MnC at 2.09 Å beneath it as cut"}, "method": {"name": "r²SCAN on a slab, with HSE06 for the band edges that are marked so", "program": "dft", "known_error": "Magnets with a gap are untested, and on ten faces of other crystals ionisation energies were on average 0.8 eV too low in r²SCAN and 0.4 eV off in HSE06, and up to 1.7 and 1.1 too low."}, "notes": ["The slab was started in the crystal's magnetic order, and no other was tried at the face.", "The band edges are the crystal's own, and leave out the face's states in the gap.", "The moments are sizes, for each element's outermost atoms, however deep those lie. Each is within a sphere whose radius is about 0.4 of its atom's shortest bond, so a change in that bond at the face changes the value by that alone.", "The cut isn't flat, but goes round some atoms.", "The cut breaks 12.1 Mn–N (2.23 Å) bonds per nm², for the two new faces together.", "The slab's atoms weren't shaken in DFT, so any distortion that orders the orbitals at the face may have been missed. In our tests with a U on six faces whose ions have a choice of orbitals, shaking lowered two surface energies, by 12 and 23%.", "The slab is bare and stoichiometric. A learned potential (PET-OMat) chose its cut and starting positions, from which r²SCAN relaxed it, with its middle held. A reconstruction may have been missed.", "The remaining notes are on the crystal's structure and ground state.", "r²SCAN can choose the wrong magnetic order, or give one to a crystal that really has none."], "caution": "Some of these results are doubtful; see the notes after them.", "values": {"surface_energy_J_per_m2": 0.76, "ionisation_energy_eV": 8.47, "electron_affinity_eV": 5.22, "ionisation_energy_hse06_eV": 9.52, "electron_affinity_hse06_eV": 4.63, "gap_at_face_eV": 2.6, "filled_surface_states_above_valence_top_eV": 0.45, "empty_surface_states_below_conduction_bottom_eV": 0.19, "tensile_surface_stress_averaged_over_directions_N_per_m": 0.4, "outer_atoms_move_out_from_slab_middle_A": {"N": -0.08}, "moment_within_spheres_of_topmost_atoms_μB": {"Mn": 3.92}, "their_moment_within_spheres_in_the_crystal_μB": {"Mn": 4.22}}, "structure": {"cell": {"a": 5.982, "c": 6.433}, "sites": [["Mn", "2c", "1/3", "2/3", 0], ["Fe", "1b", 0, 0, 0.5], ["C", "6k", 0.2445, 0, 0.3215], ["N", "6k", 0.3826, 0, 0.1916]], "relaxed_in": "r²SCAN", "starting_structure": "a calculated one from the Open Quantum Materials Database", "slab": {"atoms": 150, "thickness_A": 20.2, "surface_cell": {"a": 5.98, "b": 16.52, "gamma": 90.0}}}, "ground_state": {"method": "r²SCAN", "program": "dft", "energy_above_hull_meV_per_atom": 191, "magnetic_order": "antiferromagnetic"}, "notes_on_the_results": {"notes": ["The band edges in HSE06 rest on its gap for the crystal, of 4.89 eV. If this gap lies between the filled and the empty d levels of Fe, HSE06 may overstate it, since in pyrite it sets such levels over 1 eV farther apart than GW does (Zhang and Jiang, 2021, Front. Chem. 9, 747972).", "The remaining notes are on the crystal's structure and ground state.", "Without a U, the gap in r²SCAN of a compound with moments on an open d shell can be several times too narrow."]}, "run_times": {"this_property": ["The learned potential PET-OMat, first guess at the structure, which DFT may not use (30 atoms): 8 s on 4 vCPUs (AMD EPYC).", "The learned potential PET-OMat, screening and relaxations of candidate slabs, 5 runs: from 8 s (at most 96 atoms) to 17 min (at most 200 atoms, 8 faces) on 16 vCPUs (AMD EPYC), summing to 35 min.", "r²SCAN relaxation in a fixed cell, 6 runs (spin-polarised, cell with vacuum): from 35 s (90 atoms, 6 k-points, 6 steps) to 5.8 min (180 atoms, 4 k-points, 8 steps) on 16 vCPUs, summing to 14 min.", "r²SCAN single point, 10 runs (spin-polarised): from 18 s (60 atoms, 3 k-points, cell with vacuum) to 3.4 min (180 atoms, 4 k-points, cell with vacuum) on 16 vCPUs, summing to 14 min.", "r²SCAN single point, 2 runs (30 atoms, spin-polarised): 76 s (40 k-points) and 76 s (36 k-points) on 4 vCPUs (Intel Xeon).", "r²SCAN single point with band energies, 3 runs (spin-polarised, cell with vacuum): from 3.0 min (90 atoms, 8 k-points, bands at 22 k-points) to 7.5 min (180 atoms, 4 k-points, bands at 12 k-points) on 16 vCPUs (Intel Xeon), summing to 18 min.", "r²SCAN single point with band energies (30 atoms, 32 k-points, bands at 1 k-point, spin-polarised): 42 s on 4 vCPUs (Intel Xeon).", "HSE06 single point with band energies (30 atoms, 32 k-points, bands at 1 k-point, spin-polarised): 77 s on 16 vCPUs (AMD EPYC).", "HSE06 single point, 3 runs (spin-polarised, cell with vacuum): from 2.4 min (60 atoms, 3 k-points) to 7.0 min (90 atoms, 3 k-points) on 16 vCPUs, summing to 16 min.", "Together these used 26 vCPU-hours.", "These runs were for 3 cuts of its faces together."]}}